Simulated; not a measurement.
{"molecule": "GaF2(OH)", "what": "The cross section and rate for the ionisation of difluoro(hydroxo)gallium by electrons, with its polarisability, in the gas", "formula": "HF2GaO", "ligands": {"OH": "hydroxo"}, "about": "Each species is calculated as one molecule in vacuum, in its lowest form found. Molecules are chosen to fill series, and some have never been made.", "series": ["The ions of MF2(OH), in the gas", "The ions of Ga(OH)X2, in the gas", "The ions of GaF2X, in the gas", "The ions of GaFₙ(OH), in the gas", "The ions of GaF₃₋ₙ(OH)ₙ, in the gas"], "method": {"structure": "The lowest form found of the neutral, a singlet, from starts that the learned potential OrbMol-v2 proposed. It was relaxed in ωB97X-D3(BJ), in PySCF.", "cross_section": "The binary-encounter-Bethe (BEB) model of Kim and Rudd (Phys. Rev. A 50, 3954), a formula with no fitted constant, on the binding and kinetic energies of Hartree–Fock orbitals from PySCF 2.15.1. Those are in def2-TZVP. The level with the largest share (99%) of the orbital that ωB97X-D3(BJ)'s ion lacks is moved to ωB97M-V's vertical ionisation energy, as is any that lies above that, and the others keep Hartree–Fock's energies, which are often too deep. The rates depend strongly on those levels, so they're rougher than the peak. It's the total over all the ions that a collision gives, but leaves out excitation followed by autoionisation. Orbitals of like energies are listed together. Atoms beyond Ne have that basis uncontracted, and SBKJC core potentials, after Huo and Kim (Chem. Phys. Lett. 319, 576). Ionisation from those cores is left out.", "on_G₀W₀'s_levels": "The same sum, on ωB97X-D3(BJ)'s orbitals in that basis, with their binding energies from PySCF's G₀W₀ (density-fitted, by analytic continuation), and with no level moved. Each estimates a band of the photoelectron spectrum, without spin–orbit coupling, though beyond about 20 eV a real band often breaks up into satellites. Levels that DFT puts deeper than 40 eV only keep DFT's energies, and are marked so. A level's make-up is Löwdin's, in the free atoms' orbitals.", "dipole_and_polarisability": "ωB97M-V without its VV10 term, in PySCF, with all electrons in x2c-TZVPPall and diffuse functions. The polarisability is the electronic part alone, from the dipole in small static fields."}, "checks_against_measurements": ["On 13 measured peak cross sections of main-group molecules (etchants, CO2 and halides of Si, Ga, Ge and Sn), BEB on Hartree–Fock's levels is off by a mean of 1.54 Å² (20.6%), and it misses the limits that were set beforehand (20% in values, 50% in their differences, and 85% of those with the right sign). Its mean signed error is -9.8%, and its largest is 3.71 Å². Its differences between related molecules are 38% off, and 10 of the 11 that are clearly not zero have the right sign. On those 13, BEB on G₀W₀'s levels is off by 22.7%, and misses the limits too. On 7 more (alcohols, oxides of nitrogen and C2H2), which are too few to judge, the two are off by 12.5% and 20.6%, or 16.1% and 19.5% with a rough value for SiMe4.", "The rates, and the cross sections away from the peak, aren't checked.", "On 240 measured photoelectron bands up to 20 eV, of 50 small closed-shell molecules with no metal (matched in order), G₀W₀ is off by a mean of 0.24 eV (1.6%) and at most 1.0 eV, which passes the limit of 3% that was set beforehand. On 58 measured first bands of closed shells, many with heavy atoms, G₀W₀ is off by a mean of 0.15 eV (1.3%) and at most 0.5 eV, which passes the limit of 3% that was set beforehand. Radicals' aren't checked.", "On 16 measured polarisabilities (of hydrides, halides, three metallocenes and OsO4), ωB97M-V is off by a mean of 0.31 Å³ (3.6%), which passes the limit of 6% that was set beforehand, as do its trends. It had no case like this one, so this counts as unchecked."], "vertical_ionisation_energy_eV": {"ωB97M-V": 12.88, "PBE0-D3(BJ)": 12.73, "r²SCAN-D4": 12.48, "B2GP-PLYP-D3(BJ)": 12.93, "CCSD(T)": 12.98}, "Hartree–Fock_orbitals_[binding_eV,kinetic_eV,electrons]": [[14.5, 61.3, 2, "moved to the ionisation energy"], [15.0, 69.6, 2], [16.8, 88.3, 4], [17.2, 82.3, 4], [17.6, 80.8, 2], [18.5, 68.7, 2], [19.7, 61.2, 2], [33.5, 328.8, 4], [33.9, 349.5, 6], [36.9, 107.0, 2], [42.2, 108.1, 4], [125.0, 166.6, 6], [180.9, 88.4, 2], [560.2, 794.5, 2], [714.8, 1013.4, 4]], "BEB_cross_section_Å²": {"15 eV": 0.104, "20 eV": 0.817, "30 eV": 2.63, "50 eV": 4.64, "70 eV": 5.55, "100 eV": 6.0, "200 eV": 5.62, "500 eV": 3.86, "1000 eV": 2.53}, "its_peak": {"eV": 116, "Å²": 6.04}, "BEB_rate_coefficient_for_Maxwellian_electrons_m³_per_s": {"kT = 2 eV": {"value": 2e-17, "with_the_methods'_highest_and_lowest_ionisation_energies": [1.9e-17, 2.3e-17]}, "kT = 3 eV": {"value": 2.9e-16, "with_the_methods'_highest_and_lowest_ionisation_energies": [2.9e-16, 3.2e-16]}, "kT = 5 eV": {"value": 3.2e-15, "with_the_methods'_highest_and_lowest_ionisation_energies": [3.2e-15, 3.3e-15]}, "kT = 10 eV": {"value": 2.5e-14, "with_the_methods'_highest_and_lowest_ionisation_energies": [2.5e-14, 2.6e-14]}}, "on_G₀W₀'s_levels": {"G₀W₀_levels_[binding_eV,kinetic_eV,electrons,make-up]": [[13.0, 64.7, 2, "91% O 2p"], [13.6, 78.4, 2, "69% O 2p, 25% F 2p"], [14.8, 90.5, 4, "98% F 2p"], [15.3, 82.0, 4, "84% F 2p"], [15.8, 84.0, 2, "86% F 2p"], [16.9, 72.7, 2, "56% F 2p, 25% O 2p"], [18.4, 59.6, 2, "46% O 2p, 23% F 2p"], [28.4, 343.7, 8, "95% Ga 3d"], [28.7, 352.3, 2, "99% Ga 3d"], [32.0, 86.9, 2, "69% O 2s"], [36.3, 108.2, 4, "87% F 2s"], [106.9, 165.4, 6, "100% Ga 3p", "DFT's"], [157.7, 87.8, 2, "100% Ga 3s", "DFT's"], [523.7, 793.9, 2, "100% O 1s", "DFT's"], [673.2, 1012.9, 4, "100% F 1s", "DFT's"]], "BEB_cross_section_Å²": {"15 eV": 0.148, "20 eV": 1.28, "30 eV": 3.3, "50 eV": 5.58, "70 eV": 6.55, "100 eV": 6.99, "200 eV": 6.48, "500 eV": 4.42, "1000 eV": 2.89}, "its_peak": {"eV": 113, "Å²": 7.01}, "BEB_rate_coefficient_for_Maxwellian_electrons_m³_per_s": {"kT = 2 eV": 3.1e-17, "kT = 3 eV": 4.4e-16, "kT = 5 eV": 4.4e-15, "kT = 10 eV": 3.2e-14}, "agreement": "Its first level, at 13.03 eV, is 1% above ωB97M-V's vertical ionisation energy. Its peak is 16% above that on Hartree–Fock's levels, and its rate at kT = 3 eV is 50% above theirs."}, "in_ωB97M-V": {"dipole_moment_D": 2.04, "mean_polarisability_Å³": 4.37}, "atoms_in_ωB97X-D3(BJ)_Å": "Ga 0.000 0.000 0.000; F 0.583 -1.570 -0.446; F 0.871 1.378 -0.616; O -1.415 0.176 1.030; H -1.655 1.091 1.204", "run_times": ["ωB97X-D3(BJ) relaxations of a neutral species, with its vibrations, and its single points in four functionals and with spin–orbit coupling, and its ions at that structure, its Hartree–Fock orbitals and its dipole in small fields, in PySCF (5 atoms): 200 s on 4 vCPUs (AMD EPYC).", "ωB97X-D3(BJ) single points of a neutral and its cation, with the neutral's Hartree–Fock orbitals and G0W0 levels, in PySCF (5 atoms): 34 s on 4 vCPUs (AMD EPYC)."]}